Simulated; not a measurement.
{"formula": "C7H5Br2NO", "space_group": "P2_12_12_1", "property": "relaxed structure and formation energy", "method": {"name": "r²SCAN+rVV10", "program": "dft", "known_error": "On molecular and organic crystals with hydrogen in our tests, none with a Hubbard U, it put 14 formation energies 0.1 eV per atom below their measured enthalpies, and made volumes 5% too small, on average. Its competing phases and elements may have used any of our builds. Put on one zero, their energies agreed within 0.13 meV per atom in nine of ten, but about one magnetic run in fifty ended in another state."}, "notes": ["The hull is built from a list of measured and predicted phases of these elements, in the same method. Most of those were relaxed by a learned potential and then loosely by DFT, which in a few left the potential's cell as it was.", "The formation energy leaves out zero-point energy, which matters with so much hydrogen, and in our tests those of compounds rich in N–H bonds lay 0.06 to 0.19 eV per atom below their measured enthalpies.", "The cohesive energy is relative to free atoms, and not to free molecules.", "An organic compound can lie far above the hull and still keep, since its bonds change only over high barriers.", "The groups are judged by their atoms' distances, and leave out bonds to metals.", "A label such as C1 counts that element's sites, in the structure's order.", "The formation energy is relative to graphite, H₂ molecules, O₂ molecules, N₂ molecules and solid Br₂.", "Our list of phases has no other structure of this formula, so none was compared.", "In a crystal of molecules, the gap in r²SCAN+rVV10 was typically 35 to 45% narrower than by G₀W₀ in our tests."], "values": {"formation_energy_eV_per_atom": -0.108, "energy_above_hull_meV_per_atom": 292, "cohesive_energy_eV_per_atom": 4.87, "band_gap_eV": 4.15, "gap_is_direct": true, "least_direct_gap_eV": 4.15, "density_g_per_cm3": 2.28, "volume_Å3_per_atom": 12.67, "magnetic_order": "none", "covalent_groups_of_non_metals_per_formula_unit": {"C7H5Br2NO": 1}, "dimensions_of_bonding": 0, "is_polar": false, "nearest_neighbours_Å": {"H–N": 1.02, "C–H": 1.08, "C–O": 1.23, "C–C": 1.39, "C–Br": 1.89}, "neighbours": {"C1 and C2": "2 C at 1.39 to 1.40 Å (122° apart) and 1 Br at 1.89 Å", "C3, C4 and C7": "1 H at 1.08 Å and 2 C at 1.39 Å (C–C–C 119 to 121°)", "C5": "2 C at 1.40 Å and 1 N at 1.41 Å", "C6": "1 H at 1.10 Å, 1 O at 1.23 Å and 1 N at 1.34 Å (O–C–N 124°)", "H1": "1 N at 1.02 Å, facing 1 O at 1.90 Å (N–H···O 138°)", "H2, H3, H4 and H5": "1 C at 1.08 to 1.10 Å", "O": "1 C at 1.23 Å", "N": "1 H at 1.02 Å and 2 C at 1.34 and 1.41 Å (C–N–C 122°)", "Br1 and Br2": "1 C at 1.89 Å"}, "lowest_mixture_of_other_formulas": [{"formula": "C", "share_of_atoms": 0.417}, {"formula": "NH4Br", "space_group": "P-43m", "share_of_atoms": 0.25, "formation_energy_eV_per_atom": -0.6, "structure_is_from": "the Materials Project"}, {"formula": "NH4Br3", "space_group": "Pnma", "share_of_atoms": 0.167, "formation_energy_eV_per_atom": -0.467, "structure_is_by_analogy": true}, {"formula": "(H3O)Br", "space_group": "R3m", "share_of_atoms": 0.104, "formation_energy_eV_per_atom": -0.827, "structure_is_from": "the Materials Project"}, {"formula": "CO2", "space_group": "Pa-3", "share_of_atoms": 0.062, "formation_energy_eV_per_atom": -1.384, "structure_is_from": "the Materials Project"}], "energy_above_that_mixture_meV_per_atom": 292}, "structure": {"cell": {"a": 4.229, "b": 13.588, "c": 14.11}, "sites": [["C", "4a", 0.0336, 0.0818, 0.4553], ["C", "4a", 0.093, 0.9507, 0.567], ["C", "4a", 0.0763, 0.5038, 0.8659], ["C", "4a", 0.1389, 0.6356, 0.979], ["C", "4a", 0.1554, 0.9887, 0.4768], ["C", "4a", 0.1823, 0.8832, 0.3403], ["C", "4a", 0.1912, 0.5964, 0.8895], ["H", "4a", 0.069, 0.5694, 0.591], ["H", "4a", 0.1212, 0.4727, 0.7965], ["H", "4a", 0.1771, 0.3623, 0.337], ["H", "4a", 0.1524, 0.1546, 0.7927], ["H", "4a", 0.2318, 0.7072, 0.998], ["O", "4a", 0.1065, 0.3784, 0.1694], ["N", "4a", 0.1724, 0.0658, 0.909], ["Br", "4a", 0.107, 0.1359, 0.3335], ["Br", "4a", 0.2374, 0.823, 0.5976]], "relaxed_in": "r²SCAN+rVV10", "before_relaxation": {"source": "a measured one from the Crystallography Open Database", "space_group": "P2_12_12_1", "cell": {"a": 4.295, "b": 13.875, "c": 14.254}, "sites": [["C", "4a", 0.0337, 0.0815, 0.4535], ["C", "4a", 0.081, 0.9522, 0.5632], ["C", "4a", 0.086, 0.5049, 0.8711], ["C", "4a", 0.1371, 0.634, 0.982], ["C", "4a", 0.1446, 0.9905, 0.474], ["C", "4a", 0.171, 0.8829, 0.3401], ["C", "4a", 0.1925, 0.5957, 0.893], ["H", "4a", 0.0212, 0.5652, 0.5914], ["H", "4a", 0.1267, 0.4783, 0.811], ["H", "4a", 0.1965, 0.3678, 0.3476], ["H", "4a", 0.2037, 0.1516, 0.7966], ["H", "4a", 0.2162, 0.6957, 0.9981], ["O", "4a", 0.1119, 0.377, 0.1682], ["N", "4a", 0.1836, 0.0652, 0.9064], ["Br", "4a", 0.1098, 0.1353, 0.333], ["Br", "4a", 0.221, 0.8265, 0.5938]]}}, "measured": ["Measured at 173 K: a = 4.295 Å, b = 13.875 Å and c = 14.254 Å (Omondi et al., Acta Crystallographica C, 2009; COD 2017047). The relaxed volume is 4.5% smaller. In the measured cell, the relaxed fractional coordinates put every atom but H within 0.11 Å of its measured place, and every H within 0.24 Å. A measured place of H is often rough, above all where it was found with X-rays, which hardly see H and put it too near the atom that it is bonded to."], "notes_on_the_results": {"notes": ["DFT reaches this structure both by itself and after a learned potential has taken the relaxation's first steps. No distortion of lower symmetry was looked for, except any that an order of spins or orbitals brings, so the crystal may be unstable against one.", "The strongest bonds, judged by their lengths, form separate C₇H₅ONBr₂ groups, and the shortest contact between those is H–O at 1.90 Å. Between atoms other than H it is O–N at 2.74 Å.", "No moments survive from a start with parallel spins.", "The band gap is direct, at Γ."]}, "run_times": {"relaxation_and_ground_state": ["The learned potential PET-MAD, first guess at the structure, which DFT may not use (64 atoms): 24 s on 4 vCPUs (Intel Xeon).", "r²SCAN+rVV10 single point, 2 runs (64 atoms, 12 k-points, spin-polarised): 19 to 29 s each on 16 vCPUs.", "r²SCAN+rVV10 relaxation, 4 runs (64 atoms): from 19 s (8 k-points, 8 steps) to 90 s (12 k-points, 13 steps) on 16 vCPUs, summing to 3.1 min.", "r²SCAN+rVV10 single point with band energies, 2 runs (64 atoms, 12 k-points): 23 s (bands at 7 k-points) and 1.7 min (bands at 72 k-points) on 16 vCPUs (Intel Xeon).", "Together these used 97 vCPU-minutes."]}}